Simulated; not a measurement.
{"formula": "Mg2ZrIn4", "space_group": "I4/mmm", "property": "orbital make-up of the electronic states", "method": {"name": "r²SCAN, with Löwdin's projections of the states", "program": "our DFT code", "known_error": "In our tests on 61 crystals, our DFT code and VASP agreed within 0.05 eV on a centre and 1 point on a share nine times in ten, but another choice of orbitals often changes a share by 10 to 60% of itself, and typically moves a centre by 0.1 eV, or by 0.3 for an early metal's d and 0.7 for a metal's p."}, "notes": ["Our DFT code projects the states on free atoms' orbitals, made orthogonal by Löwdin's method, and our own script averages over energy, so counts and shares are approximate.", "A shell's centre is the mean energy of the middle 80% of its filled states, over all its element's atoms, and its marks are the means around their 10% and 90% points. Its count includes its share of the bonds, so a formally empty shell has one too.", "Energies are from the Fermi level, and states are counted down to −17 eV. A shell may have gaps between its marks, so its centre is a mean and needn't be a level. Weight in a distant band can pull a mark far out, and the centre too.", "Densities of states are of both spins, and are converged to about 5%, except beside narrow peaks and in dips. Those at the Fermi level are averaged over about 0.1 eV, so beside a steep edge they take in its tail.", "The rest of the states lies in shells that aren't named, such as most elements' outer s, or in no orbital, as between the atoms. Most metals' empty p shells aren't projected on, so their neighbours' counts and shares take in part of that weight.", "These states are calculated without spin–orbit coupling, which would split In 5p."], "structure": {"cell": {"a": 6.344, "c": 8.372}, "sites": [["Mg", "4c", 0, 0.5, 0], ["Zr", "2a", 0, 0, 0], ["In", "8f", 0.25, 0.25, 0.25]], "relaxed_in": "r²SCAN", "starting_structure": "a calculated one from the Alexandria database"}, "values": {"filled_shells": {"Zr 4d": {"electrons_per_atom": 3.5, "centre_eV": -1.83, "lower_mark_eV": -4.8, "upper_mark_eV": -0.6}, "In 5s": {"electrons_per_atom": 1.3, "centre_eV": -5.82, "lower_mark_eV": -8.3, "upper_mark_eV": -2.5}, "In 5p": {"electrons_per_atom": 2.4, "centre_eV": -2.93, "lower_mark_eV": -6.8, "upper_mark_eV": -0.9}}, "states_at_the_fermi_level_per_eV_per_atom": 0.26, "mean_states_per_eV_per_atom_in_ranges_from_the_fermi_level": {"−1.5 to 0 eV": 0.43, "−0.3 to 0 eV": 0.23, "0 to 0.3 eV": 0.31, "0 to 1.5 eV": 0.52}, "shares_at_the_fermi_level_percent": {"In 5p": 61, "Zr 4d": 22, "In 5s": 8, "the rest": 9}, "states_at_the_fermi_level_per_eV_per_atom_of_its_element": {"Zr 4d": 0.41, "In 5s": 0.034, "In 5p": 0.28}}, "ground_state": {"method": "r²SCAN", "program": "our DFT code", "energy_above_hull_meV_per_atom": 0, "magnetic_order": "none"}, "notes_on_the_results": {"notes": ["Within 1.5 eV of the Fermi level the density of states, per eV and atom and averaged over about 0.1 eV, is highest (0.84) at −1.30 eV. It stays above half of that from −2.63 to −0.88 eV, which reaches beyond those 1.5 eV. Within 1.5 eV of the Fermi level it is lowest (0.21) at −0.30 eV."]}, "run_times": {"this_property": ["Our DFT code, r²SCAN single point with density of states (7 atoms, 8×8×8 k-mesh, 15×15×15 k-mesh for the density of states): 16 s on 16 vCPUs (AMD EPYC)."]}}